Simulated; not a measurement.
{"formula": "RhSF", "space_group": "P3m1", "property": "electronic permittivity and Born charges", "method": {"name": "HSE06 perturbation theory, with the ions held, on the structure from r²SCAN+rVV10", "program": "dft", "known_error": "In our tests of HSE06 on 19 crystals without moments, the electronic permittivity was typically 2% from the measured one, and at worst 35% too low."}, "notes": ["The indices and the reflectance, at normal incidence, hold well below the gap and above the vibrations, and the polarisability is by Clausius and Mossotti's relation. A single permittivity is a mean over directions, and the single index and the reflectance follow from the mean electronic permittivity. The principal indices are listed lowest first, and the birefringence is their spread.", "Tensors have x along a and y in the plane of a and b, and a Born tensor is that of the atom at its site's listed position, with a row for each direction of the field.", "The structure's stability wasn't tested in HSE06.", "The remaining notes are on the crystal's structure and ground state.", "In our tests on compounds of Rh, Ir, Pd, Pt or Au with oxygen or a halogen, the gap in r²SCAN+rVV10 was typically 30 to 50% narrower than HSE06's, which may itself be too wide."], "caution": "Some of these results are doubtful; see the notes after them.", "structure": {"cell": {"a": 3.276, "c": 4.817}, "sites": [["Rh", "1a", 0, 0, 0], ["S", "1b", "1/3", "2/3", 0.2467], ["F", "1c", "2/3", "1/3", 0.7524]], "relaxed_in": "r²SCAN+rVV10", "starting_structure": "a guess, made by putting other elements into another crystal's structure, and relaxing or resizing it with learned potentials"}, "values": {"electronic_permittivity": 7.24, "refractive_index": 2.69, "principal_refractive_indices": [1.91, 3.007, 3.007], "birefringence": 1.097, "reflectance_below_the_gap": 0.21, "electronic_polarisability_Å3_per_formula_unit": 7.22, "electronic_permittivity_tensor": [[9.04, 0, 0], [0, 9.04, 0], [0, 0, 3.65]], "born_charges_e": [{"site": "Rh", "mean": 0.95, "tensor": [[1.05, 0, 0], [0, 1.05, 0], [0, 0, 0.76]]}, {"site": "S", "mean": 0.92, "tensor": [[1.15, 0, 0], [0, 1.15, 0], [0, 0, 0.48]]}, {"site": "F", "mean": -1.88, "tensor": [[-2.2, 0, 0], [0, -2.2, 0], [0, 0, -1.23]]}]}, "ground_state": {"method": "r²SCAN+rVV10", "program": "dft", "energy_above_hull_meV_per_atom": 0, "magnetic_order": "none"}, "notes_on_the_results": {"notes": ["Where the gap without exact exchange is narrow or closed, as it is here, HSE06's electronic permittivity can be far off."]}, "run_times": {"this_property": ["HSE06 single point (3 atoms, 108 k-points): 6 s on 16 vCPUs (AMD EPYC).", "HSE06 DFPT permittivity and Born charges with their ground state (3 atoms, 108 k-points, further k-points of its own for the field's response): 21 s on 16 vCPUs (AMD EPYC).", "Together these used 7.2 vCPU-minutes."]}}